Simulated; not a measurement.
{"formula": "NaSbF4", "space_group": "P2_1/c", "property": "Bader charges", "method": {"name": "r²SCAN+rVV10, with Bader's analysis of the density", "program": "our DFT code", "known_error": "In our tests on over 100 crystals, our DFT code's and VASP's mean charges of an element differed by 0.01 e in the median, and by about 0.3 e at most, in perchlorates, where our DFT code's match a calculation with all the electrons."}, "notes": ["A Bader charge is not an oxidation state: in a salt it's usually smaller, and in an alloy it also counts how the atoms share the space.", "Our own script averages the atoms' charges, and gives any maximum of the density on a bond between two like atoms of a non-metal or metalloid to those atoms.", "The values leave out spin–orbit coupling.", "The remaining notes are on the crystal's structure and ground state.", "The gap of a halide in r²SCAN+rVV10 is typically 25 to 35% too narrow, by our tests."], "caution": "The crystal's structure or ground state is in some doubt; see the notes after the results.", "structure": {"cell": {"a": 7.87, "b": 5.316, "c": 8.486, "beta": 97.54}, "sites": [["Na", "4e", 0.1221, 0.2203, 0.1478], ["Sb", "4e", 0.336, 0.7366, 0.3709], ["F", "4e", 0.1221, 0.5653, 0.8488], ["F", "4e", 0.1631, 0.0353, 0.9166], ["F", "4e", 0.2623, 0.5997, 0.157], ["F", "4e", 0.394, 0.0449, 0.2332]], "relaxed_in": "r²SCAN+rVV10", "starting_structure": "a measured one from the Crystallography Open Database"}, "values": {"mean_charges_e": {"Na": 0.91, "Sb": 2.22, "F": -0.78}, "mean_basin_volumes_Å3": {"Na": 8.3, "Sb": 19.0, "F": 15.2}}, "ground_state": {"method": "r²SCAN+rVV10", "program": "our DFT code", "energy_above_hull_meV_per_atom": 0, "magnetic_order": "none"}, "notes_on_the_results": {"notes": ["The remaining notes are on the crystal's structure and ground state.", "Its volume ends 8% smaller than in the measured structure from which it began. The calculation leaves out thermal and zero-point expansion.", "Learned potentials relaxed some other structures of this formula and put them higher, and DFT didn't calculate them, so one may still be lower."]}, "run_times": {"this_property": ["Our DFT code, r²SCAN+rVV10 single point with Bader charges (24 atoms, 120 k-points): 16 s on 16 vCPUs (AMD EPYC)."]}}